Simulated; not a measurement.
{"formula": "Sr2IrAu3Sn4", "space_group": "P-4m2", "property": "Mössbauer parameters", "of": {"nucleus": "193Ir"}, "method": {"name": "r²SCAN", "program": "our DFT code", "known_error": "These runs use's own PAW data, which differ from the ground state's."}, "notes": ["Spin–orbit coupling is left out, which can move the gradients at and beside Ir, Au and Sn. In our tests it moved some heavy elements' by next to nothing, and Bi's in Bi₂Se₃ by over half."], "values": {"sites": {"Ir": {"isomer_shift_mm_per_s": -0.55, "quadrupole_splitting_mm_per_s": -0.49, "Vzz_1e21_V_per_m2": -3.15, "asymmetry": 0, "Vzz_axis": "along c"}}}, "structure": {"cell": {"a": 4.668, "c": 11.219}, "sites": [["Sr", "2g", 0, 0.5, 0.2395], ["Ir", "1a", 0, 0, 0], ["Au", "1b", 0.5, 0.5, 0], ["Au", "2g", 0, 0.5, 0.6412], ["Sn", "1c", 0.5, 0.5, 0.5], ["Sn", "1d", 0, 0, 0.5], ["Sn", "2g", 0, 0.5, 0.8809]], "relaxed_in": "r²SCAN", "starting_structure": "a calculated one from the Alexandria database"}, "ground_state": {"method": "r²SCAN", "program": "our DFT code", "energy_above_hull_meV_per_atom": 72, "magnetic_order": "none"}, "repeats": [{"of": "a Mössbauer calculation", "report": ["Mössbauer parameters of ¹⁹³Ir, by VASP in r²SCAN, for the crystal at rest and without moments. Every atom is held where it was in our DFT code's calculation of the quadrupole splitting.", "Ir: quadrupole splitting −0.11 mm/s, from Vzz = −0.69 along c and η = 0 (a coarser mesh of k-points changes it by 0.02 mm/s).", "Vzz is in 10²¹ V/m², and the splitting is for Q = +751 mb.", "Spin–orbit coupling is left out, which can move the gradients at and beside Ir, Au and Sn.", "By ABINIT in r²SCAN, with every atom held where it was in our DFT code's calculation, the isomer shift of ¹⁹³Ir is −0.54 mm/s at Ir. ABINIT freezes the core electrons, so it has a straight-line calibration of its own, which misses 7 measured sites by 0.18 mm/s on average.", "ABINIT's shift is for our DFT code's structure, and comes from a line of its own, fitted to nearly the same measured crystals. The number of sites follows from the structure, which the repeat holds, so it isn't checked.", "In our repeats of about 150 crystals, VASP's gradients of over 10²¹ V/m² at Os to Hg differed in size from those of our DFT code by a median 19%, and were the larger four times in five."]}], "notes_on_the_results": {"notes": ["The parameters are for atoms at rest. Velocities are for the γ ray of 73 keV. The splitting has the sign of eQVzz, for the ground level's tabulated quadrupole moment Q of +751 mb (Stone, IAEA, INDC(NDS)-0833, 2021).", "At Ir, a coarser mesh of k-points changes the quadrupole splitting by 0.03 mm/s.", "By Löwdin's projections in our DFT code, Ir's d orbitals hold 8.28 electrons, and dxy + dx²−y² − (dxz + dyz)/2 − dz² is −0.07, with z along the axis of Vzz. These counts move charge from anions to cations, so they compare only between sites with like neighbours, and to about 0.03 electron. A positive imbalance makes Vzz more positive, but uneven p orbitals, which aren't counted, often outweigh it.", "The isomer shift is against Ir metal, from the density at the nucleus by a straight line that is fitted to the measured shifts of 7 sites. So few sites make the known error itself unsure, and five of them are complex ions, which we calculated in salts of our own choice."]}, "run_times": {"this_property": ["Our DFT code, r²SCAN single point with electric field gradients (10 atoms, 1,620 k-points): 1.7 min on 4 vCPUs (Intel Xeon).", "Our DFT code, r²SCAN single point with electric field gradients on a coarser k-mesh as a check (10 atoms, 768 k-points): 52 s on 4 vCPUs (Intel Xeon).", "Our DFT code, r²SCAN single point (10 atoms, 384 k-points): 57 s on 4 vCPUs (Intel Xeon).", "Together these used 14 vCPU-minutes."]}}